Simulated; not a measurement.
{"step": "Ir(hfac)* + O* → Ir* + CF3C(O)2CHC(CF3)O*", "abbreviations": {"hfac": "hexafluoroacetylacetonate, C5HO2F6"}, "face": "Ir(211)", "about": "Part of a network of reactions for the thermal atomic layer deposition of Ir on itself. The slab was cut from the crystal at rev-vdW-DF2's lattice (a = 3.859 Å), and is 8.5 Å thick, with its lowest 50% of atoms held. It has (111) terraces three atoms wide, between (100) steps. In rev-vdW-DF2's tests of this slab with Cl, CO and an adatom, a finer k-mesh than the energies' moved an energy of adsorption by up to 0.008 eV (0.4%), a wider cell (where the site was the same) by 0.009 eV (0.5%), and more held layers by 0.02 eV (1.2%), where the percentages are of those energies' mean size.", "method": "Plane-wave PAW DFT in our DFT code. rev-vdW-DF2 made the structures and vibrations, from starts that learned potentials proposed, and r²SCAN+rVV10, optB88-vdW and RPBE are single points on those structures. optB88-vdW is close kin to rev-vdW-DF2, so their agreement shows little, and RPBE has no dispersion, so it binds large fragments too weakly. A star marks what is adsorbed. Each fragment is alone in its cell on a clean face, where a film that grows is crowded and rough. Energies are electronic, with no zero-point energy unless they say so. The slab is Ir120, with its lowest 60 atoms held, in a cell of 1.82 nm² by 27.5 Å, with a dipole correction. Its k-mesh is 2×2 shifted for structures and 2×2 shifted for energies, which are extrapolated from a Gaussian smearing of 0.2 eV. Each energy had a search for lower electronic states. rev-vdW-DF2's also tested for a magnet, and the other methods have spin only where it found one. Wavenumbers are with the slab held still, so by the reduced mass the stretch of a bond to one of its atoms is too low, by up to about half where that atom is much the lighter. Reactants and products are each at their lowest found, and apart, from runs that aren't among those timed here. Atoms count as bonded within 1.22 times the sum of their covalent radii plus 0.1 Å, and hollows of different stacking aren't told apart.", "search": "The learned potential PET-MAD began 64 scans, and refined the lowest, which it also tried at 24 other places. Another learned potential climbed from 32 copies of the lowest tops. DFT tried 2 of the lowest paths, and a lower one may exist. Moves between sites and conformers are taken to be faster than the step. One calculator jumped between all these structures, which is the likely cause of any warning on its trajectory's energy.", "known_errors": ["Against 15 barriers of small molecules on Ru, Rh, Ir and NiAl, derived from measurements (three are those of functionals that match molecular beams, one of them RPBE), the mean absolute error was 0.41 eV (46% of the mean size) in rev-vdW-DF2, 0.50 (55%) in r²SCAN+rVV10, 0.35 (39%) in optB88-vdW and 0.16 (18%) in RPBE. On average rev-vdW-DF2 put the 7 from the gas 0.56 eV (77%) too low, the 5 splittings on the surface 0.29 eV (31%) too low and the 3 recombinations 0.28 eV (22%) too high. In rev-vdW-DF2, 29 differences between them of over 0.2 eV (0.87 on average) were 58% off, and 86% had the right sign. So rev-vdW-DF2 missed our pass mark (0.2 eV and 25%, with differences under 50% off and 85% right in sign). RPBE met it. Trends between faces are barely tested. No measured case had a halogen, a precursor or a large ligand, or was on Mo or a silicide.", "In all 26 whole reactions that were checked against tabulated enthalpies (of metal halides, carbonyls and RuO₄), all four methods put the way from the gaseous precursor to the film too far uphill, by a mean 1.6 to 1.9 eV a molecule (47% to 57% of the mean size). Their spread doesn't show this error, and how it's shared among the steps is unknown.", "A random 162 steps were searched again on PET-MAD alone, about three times as hard and from another seed. In rev-vdW-DF2 its top was over 0.1 eV lower (about 14% of a typical barrier) in 24, and that much higher in 11. Only 10 of the lower ones were converged saddles that lead to the products, and those were at most 0.5 eV lower.", "As a test of the program alone, VASP made r²SCAN+rVV10 single points on the same structures for 1099 steps of smaller fragments without spin. Its barriers differed from our DFT code's by a mean 0.004 eV (0.6% of their mean size), and by at most 0.03."], "outcome": "The top is a saddle that was converged on DFT's forces, with a negative curvature along its mode. DFT relaxations from its two sides gave the structures before and after it. Those could stop at 0.05 eV/Å, so either may be a shelf and no true minimum.", "top_above_the_reactants_eV": {"rev-vdW-DF2": 2.0, "r²SCAN+rVV10": 2.09, "optB88-vdW": 1.98, "RPBE": 2.64, "range": "0.66 eV, 30% of their mean size (0.11 eV without RPBE)"}, "reaction_energy_eV": {"rev-vdW-DF2": 1.03, "r²SCAN+rVV10": 1.14, "optB88-vdW": 1.03, "RPBE": 1.15, "range": "0.12 eV, 11% of their mean size (0.11 eV without RPBE)", "signs": "agree"}, "rates": {"about": "By transition-state theory, at kT/h over the highest in free energy of the top and the two sides, with no tunnelling, diffusion or count of equivalent paths. Where two fragments meet, a constant is per site, and is to be multiplied by both coverages. The adsorbate's atoms vibrate harmonically on a rigid slab, with imaginary modes and those under 50 cm⁻¹ raised to that, which understates the entropy of what is loosely bound.", "°C": [200, 300, 400], "forward": {"rev-vdW-DF2_zero_point_change_to_the_top_eV": -0.03, "rev-vdW-DF2_prefactor_over_the_top_at_300_°C_per_s": "1.3e+12", "log10_rate_constant_per_s": {"rev-vdW-DF2": [-8.9, -5.2, -2.6], "r²SCAN+rVV10": [-9.8, -6.0, -3.3], "optB88-vdW": [-8.7, -5.0, -2.5], "RPBE": [-15.7, -10.8, -7.4], "range": [7.0, 5.8, 4.9], "range_without_RPBE": [1.1, 1.0, 0.8]}}, "backward": {"rev-vdW-DF2_zero_point_change_to_the_top_eV": -0.05, "rev-vdW-DF2_prefactor_over_the_top_at_300_°C_per_s": "2.8e+12", "log10_rate_constant_per_s": {"rev-vdW-DF2": [2.6, 4.4, 5.6], "r²SCAN+rVV10": [2.9, 4.6, 5.8], "optB88-vdW": [2.8, 4.5, 5.7], "RPBE": [-3.0, -0.2, 1.7], "range": [5.9, 4.8, 4.1], "range_without_RPBE": [0.3, 0.2, 0.2]}}}, "in_rev-vdW-DF2": {"apart": {"Ir(hfac)*": "Ir to 5 Ir; C to 1 Ir (×3); O to 1 Ir", "O*": "O to 2 Ir", "Ir*": "Ir to 5 Ir", "CF3C(O)2CHC(CF3)O*": "O to 1 Ir (×3); C to 1 Ir (×2)"}, "along_the_path": {"before": {"eV_against_the_top_on_the_structures_mesh": -0.33, "parting_Ir1–O7_Å": 2.21, "forming_C3–O16_Å": 2.54, "bonded": "Ir to 5 Ir; O to 1 Ir (×2); C to 1 Ir (×2); O to 2 Ir"}, "top": {"eV_against_the_top_on_the_structures_mesh": 0.0, "parting_Ir1–O7_Å": 2.87, "forming_C3–O16_Å": 1.75, "bonded": "Ir to 5 Ir; O to 1 Ir (×2); C to 1 Ir (×2); O to 2 Ir"}, "after": {"eV_against_the_top_on_the_structures_mesh": -0.03, "parting_Ir1–O7_Å": 2.92, "forming_C3–O16_Å": 1.52, "bonded": "Ir to 5 Ir; O to 1 Ir (×2); C to 1 Ir (×2); O to 2 Ir"}}, "at_the_top": {"bonds_to_the_slab_Å": {"Ir1–Ir(s)": [2.55, 2.58, 2.63, 2.64, 2.68], "O2–Ir(s)": [2.07], "C4–Ir(s)": [2.15], "C6–Ir(s)": [2.15], "O7–Ir(s)": [2.02], "O16–Ir(s)": [2.03, 2.08]}, "own_bonds_Å": {"O2–C3": 1.3, "C3–C4": 1.53, "C4–C6": 1.56, "C6–O7": 1.41, "C6–C8": 1.54, "C8–F9": 1.35, "C8–F10": 1.37, "C8–F11": 1.35, "C3–C12": 1.56, "C12–F13": 1.35, "C12–F14": 1.34, "C12–F15": 1.35, "C3–O16": 1.75}, "bader_charge_e": -1.58, "bader_charges_e": {"Ir1": 0.05, "O2": -1.03, "C3": 0.93, "C4": -0.1, "C6": 0.41, "O7": -0.89, "C8": 1.74, "F9": -0.63, "F10": -0.63, "F11": -0.61, "C12": 1.78, "F13": -0.63, "F14": -0.62, "F15": -0.63, "O16": -0.8}, "work_function_eV": {"clean": 5.53, "with_it": 5.84}, "d_band_centre_of_the_bonded_atoms_when_clean_eV": -2.14, "largest_move_of_a_slab_atom_Å": 0.15, "wavenumbers_cm-1": "247i 49 59 63 69 100 105 106 118 136 151 165 183 208 222 251 290 303 334 373 407 468 484 494 509 513 534 554 570 606 687 696 706 775 821 947 960 974 1013 1049 1103 1112 1115 1183 1192 1236 1325 2993", "structure_Å": "Ir1 0.00 0.00 0.75; O2 -5.65 1.63 1.21; C3 -5.78 0.40 1.61; C4 -4.60 -0.54 1.43; H5 -4.79 -1.52 1.90; C6 -3.17 -0.06 1.81; O7 -2.33 -1.19 1.93; C8 -2.91 0.77 3.08; F9 -3.55 1.96 3.09; F10 -1.57 1.03 3.21; F11 -3.28 0.09 4.20; C12 -6.58 0.31 2.94; F13 -6.87 -0.98 3.24; F14 -5.89 0.82 3.97; F15 -7.75 0.99 2.86; O16 -6.99 -0.37 0.62; Ir(s) -0.18 1.41 -1.40; Ir(s) 0.39 -1.34 -1.38; Ir(s) 2.26 0.47 -0.61; Ir(s) -2.38 0.93 0.08; Ir(s) -1.79 -1.81 0.09; Ir(s) -4.80 1.86 -0.67; Ir(s) -4.25 -0.88 -0.66; Ir(s) -6.66 0.02 -1.35; Ir(s) -8.99 -0.40 0.05"}}, "notes": ["Whatever has over nine atoms other than H is in a wider cell than the rest. Each energy is taken against its own cell's clean slab."], "run_times": ["a search for a fragment's poses with the learned potential PET-MAD (135 atoms): 1,848 s on 16 vCPUs (AMD EPYC).", "a search for a step's saddles with the learned potential PET-MAD (136 atoms): 6,326 s on 16 vCPUs (AMD EPYC).", "rev-vdW-DF2 search for a saddle and its ends in our DFT code, with the learned potential PET-MAD choosing the steps (136 atoms): 3,182 s on 16 vCPUs (AMD EPYC).", "rev-vdW-DF2 relaxation of a slab in our DFT code (120 atoms): 117 s on 16 vCPUs (AMD EPYC).", "rev-vdW-DF2 single point on a slab in our DFT code, with a search for lower electronic states, 3 runs (120 to 136 atoms): 104 to 812 s each on 16 vCPUs (AMD EPYC, Intel Xeon).", "r²SCAN+rVV10 single point on a slab in our DFT code, with a search for lower electronic states, 2 runs (120 to 136 atoms): 311 to 422 s each on 16 vCPUs (AMD EPYC).", "optB88-vdW single point on a slab in our DFT code, with a search for lower electronic states, 2 runs (120 to 136 atoms): 120 to 259 s each on 16 vCPUs (AMD EPYC, Intel Xeon).", "RPBE single point on a slab in our DFT code, with a search for lower electronic states, 2 runs (120 to 136 atoms): 76 to 279 s each on 16 vCPUs (AMD EPYC, Intel Xeon).", "searches for saddles and their ends with a learned potential, and not DFT (136 atoms): 34 s on one shared H100.", "rev-vdW-DF2 force constants of an adsorbate by finite differences in our DFT code, 3 runs (136 atoms): 1,543 to 1,999 s each on 16 vCPUs (AMD EPYC)."]}